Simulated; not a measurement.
{"formula": "AlAs", "crystal": "AlAs", "space_group": "F-43m", "property": "how much a point defect lowers the lattice thermal conductivity", "of": {"defect": "O on As's site", "site": "4c (0.25, 0.25, 0.25)", "charge": 1, "unpaired_electrons": 0, "guest's_distance_from_that_site_in_r²SCAN_Å": 0.58, "masses_amu": {"O": 16.0, "As": 74.9}, "1e20_per_cm3_as_percent_of_the_atoms": 0.23}, "series": ["Defects on As's site in AlAs, at a charge of +1, as scatterers of heat", "O on As's site in AlAs, at each charge, as a scatterer of heat", "O on As's site in different crystals, at a charge of +1, as a scatterer of heat"], "method": {"programs": "VASP 6.6.1 for the forces, phono3py 4.13 for three-phonon scattering and the Boltzmann equation, FourPhonon 1.3 for four-phonon scattering, and our own scripts for the sum over the three lowest branches, isotope scattering (by Tamura's formula), relaxations, force constants and T-matrix", "steps": ["The defect's spin and starting structure were taken from a separate search of ours in VASP, among several structures.", "It was relaxed in r²SCAN in supercells of 64 and 216 sites, and from r²SCAN's structure in HSE06 and in PBEsol in 64, each at that method's own lattice constants, in a uniform background charge. Since one k-point can distort a defect in the small supercell, r²SCAN relaxed it there with 4 symmetric ones, and the force that one alone then leaves was taken out of the other two methods' relaxations. Its distances and stretching constants are given for the large supercell in r²SCAN, and for the small one in the other two.", "In each of those, force constants were calculated for the guest and its first neighbours, and for any far-moved or spin-bearing atoms and their neighbours, by moves of ±0.02 Å, with symmetry used for equivalent atoms. HSE06 and PBEsol take the change from the small supercell to the large one from r²SCAN. Further out, to about 11 Å, the change in the force constants comes from the defect's strain and the pure crystal's third-order constants.", "Each phonon's rate of scattering is the T-matrix's, which holds to all orders for one defect in an endless crystal (after Mingo and others, 2010). It's averaged over the defect's orientations, multiplied by the concentration, and added to the phonon's other rates. A rate that is given for a frequency is a weighted mean over the phonons within about 12% of it, each scaled to it as the fourth power (or within about 20% and as the square, for the pure crystal's). So near a sharp resonance it can be far from the rate at that very frequency. Mass and bonds interfere, so their separate parts don't add up to the whole. A resonance here is a frequency at which one scattering channel's phase shift rises through an odd multiple of π/2, where that channel scatters as strongly as it can. It may be sharp or very broad, and is counted only if the shift goes on by at least 0.1π before it falls back. The shifts are found with the crystal's spectrum smoothed over about 0.2% of its highest frequency, so a resonance that needs a sharper feature of that spectrum, such as a flat band's edge, isn't counted. In 200 tests on coarser grids of frequencies and wavevectors, 96% gave the same result within 3%. In the others the lowest resonance moved by up to 60%, or was found on only one grid.", "The pure crystal was relaxed in each method, at 0 K and with no thermal expansion. HSE06's was relaxed in r²SCAN with the hybrid's change in the forces and stress added, as found in a supercell of 64 atoms.", "Its harmonic force constants come from moving each atom by ±0.02 Å, in r²SCAN in a supercell of 216 atoms. HSE06's and PBEsol's are those, plus the method's own difference from r²SCAN in 64 atoms. Each supercell has one k-point, away from Γ, and a cutoff of 420 eV. The dipoles' long-range part has VASP's Born charges in PBEsol, and the electronic permittivity in r²SCAN from our DFT code. It's multiplied by 0.99 in HSE06 and 0.89 in PBEsol, as fitted to their distant force constants.", "Its third- and fourth-order constants were fitted to the forces in small, randomly shaken supercells, in r²SCAN and in PBEsol. HSE06 has no fit of its own. It takes r²SCAN's, with the third order multiplied by 1.01, the ratio of the two methods' cubic forces in one shaken supercell.", "The conductivity is the lattice's alone, with three-phonon, four-phonon and natural isotope scattering, and is a mean over directions unless one is named. Relaxation times were summed over a mesh of 29,791 wavevectors, except in the three lowest branches, which our own script summed over 6,000 distinct ones that crowd towards Γ. There the three- and four-phonon rates are interpolated, with the three-phonon ones near Γ calculated on meshes two and four times as fine. For longer waves than were calculated, both are taken to fall as the square of the frequency. What the full solution of the Boltzmann equation adds to the relaxation times' result was taken from a mesh of 9,261 wavevectors, and the tunnelling between branches was added."], "known_error": "This method missed our pass mark against measurements at 300 K. For 11 impurities that give few free carriers, r²SCAN's added thermal resistivity is typically off by a factor of 1.6, either way, where the mark was 1.5. The worst three are off by 2.5 to 3, and the conductivity itself typically by 22%. Of 21 pairs of their samples that differ clearly, 15 are in the right order. A twelfth impurity gave no result. It's much worse for dopants that give free carriers. For five in Si, 3C-SiC and GaN, the measured added resistivity is typically four times r²SCAN's, and can be far more, probably because the carriers' own scattering is left out. So these values aren't those of a crystal with that many free carriers. The change in the force constants is cut off beyond the nearest atoms, in every method alike. Against r²SCAN's own forces for a frozen sound wave, on ten dopants, that put the bonds' part of the scattering off by about 10% in the middle of the acoustic band, and by a typical factor of 1.5 (2.7 at worst) at the lowest frequencies tested, either way. Against published calculations of 12 defects, r²SCAN's added resistivity is within 40% for nine. For three shallow dopants it's about two to four times smaller than theirs, which we haven't explained."}, "results": {"r²SCAN": {"mean_conductivity_at_300_K_without_free_carriers_W_per_m_K": {"pure": 99.9, "1e17 per cm³": 99.6, "1e18 per cm³": 96.2, "1e19 per cm³": 74.3, "1e20 per cm³": 32.7, "1e21 per cm³": 11.1}, "defects_per_cm3_that_lower_it_by": {"a tenth": 2.9e+18, "half": 3.6e+19}, "with_1e20_defects_per_cm3": {"fall_at_300_K_percent": 67, "added_thermal_resistivity_at_300_K_m_K_per_kW": 21, "conductivity_at_300_K_with_part_of_the_scattering_W_per_m_K": {"the change of mass alone": 59.9, "the change of the bonds alone": 32.6}, "other_conductivities_W_per_m_K": {"at 200 K": {"pure": 173, "with_defects": 44.0}, "at 400 K": {"pure": 68.4, "with_defects": 26.8}, "at 600 K": {"pure": 39.9, "with_defects": 20.0}, "with boundaries that limit free paths to 20 nm, at 300 K": {"pure": 9.52, "with_defects": 6.31}, "with boundaries that limit free paths to 100 nm, at 300 K": {"pure": 27.6, "with_defects": 12.3}, "with boundaries that limit free paths to 1000 nm, at 300 K": {"pure": 68.7, "with_defects": 21.4}}, "below_which_half_of_the_heat_is_carried_by_relaxation_times_at_300_K": {"frequency_THz": {"pure": 2.5}, "free_path_nm": {"pure": 350}}, "mean_scattering_rates_of_phonons_at_300_K_per_ns": {"0.5 THz": {"by_the_defects": 0.038, "by_their_mass_alone": 0.0094, "by_their_bonds_alone": 0.029, "in_the_pure_crystal": 1.0}, "1 THz": {"by_the_defects": 0.72, "by_their_mass_alone": 0.15, "by_their_bonds_alone": 0.61, "in_the_pure_crystal": 3.3}, "1.5 THz": {"by_the_defects": 4.9, "by_their_mass_alone": 0.8, "by_their_bonds_alone": 5.0, "in_the_pure_crystal": 4.8}, "2 THz": {"by_the_defects": 28, "by_their_mass_alone": 2.7, "by_their_bonds_alone": 34, "in_the_pure_crystal": 7.1}, "3 THz": {"by_the_defects": 76, "by_their_mass_alone": 19, "by_their_bonds_alone": 73, "in_the_pure_crystal": 18}, "4 THz": {"by_the_defects": 110, "by_their_mass_alone": 59, "by_their_bonds_alone": 100, "in_the_pure_crystal": 54}}}, "lowest_resonance": "none up to 4.5 THz, below which over 90% of the pure crystal's heat is carried", "the_guest's_neighbours": [{"to": "3 Al", "distance_Å": 1.93, "stretching_constant_eV_per_Å2": 3.5}, {"to": "1 Al", "distance_Å": 3.63, "stretching_constant_eV_per_Å2": -0.5}], "As's_neighbours_in_the_pure_crystal": [{"to": "4 Al", "distance_Å": 2.46, "stretching_constant_eV_per_Å2": 5.8}], "principal_stiffnesses_against_moving_that_atom_alone_eV_per_Å2": {"O": [5.7, 10.5, 10.5], "As in the pure crystal": [11.1, 11.1, 11.1]}}, "HSE06": {"mean_conductivity_at_300_K_without_free_carriers_W_per_m_K": {"pure": 99.6, "1e17 per cm³": 99.2, "1e18 per cm³": 95.8, "1e19 per cm³": 73.9, "1e20 per cm³": 32.2, "1e21 per cm³": 10.7}, "defects_per_cm3_that_lower_it_by": {"a tenth": 2.9e+18, "half": 3.6e+19}, "with_1e20_defects_per_cm3": {"fall_at_300_K_percent": 68, "added_thermal_resistivity_at_300_K_m_K_per_kW": 21, "conductivity_at_300_K_with_part_of_the_scattering_W_per_m_K": {"the change of mass alone": 60.0, "the change of the bonds alone": 32.2}, "other_conductivities_W_per_m_K": {"at 200 K": {"pure": 173, "with_defects": 43.2}, "at 400 K": {"pure": 68.3, "with_defects": 26.4}, "at 600 K": {"pure": 40.2, "with_defects": 19.8}, "with boundaries that limit free paths to 20 nm, at 300 K": {"pure": 9.58, "with_defects": 6.28}, "with boundaries that limit free paths to 100 nm, at 300 K": {"pure": 27.6, "with_defects": 12.1}, "with boundaries that limit free paths to 1000 nm, at 300 K": {"pure": 68.2, "with_defects": 21.2}}, "below_which_half_of_the_heat_is_carried_by_relaxation_times_at_300_K": {"frequency_THz": {"pure": 2.5}, "free_path_nm": {"pure": 360}}, "mean_scattering_rates_of_phonons_at_300_K_per_ns": {"0.5 THz": {"by_the_defects": 0.039, "by_their_mass_alone": 0.0095, "by_their_bonds_alone": 0.03, "in_the_pure_crystal": 1.1}, "1 THz": {"by_the_defects": 0.74, "by_their_mass_alone": 0.15, "by_their_bonds_alone": 0.63, "in_the_pure_crystal": 3.3}, "1.5 THz": {"by_the_defects": 5.1, "by_their_mass_alone": 0.81, "by_their_bonds_alone": 5.2, "in_the_pure_crystal": 4.5}, "2 THz": {"by_the_defects": 29, "by_their_mass_alone": 2.8, "by_their_bonds_alone": 36, "in_the_pure_crystal": 7.2}, "3 THz": {"by_the_defects": 78, "by_their_mass_alone": 20, "by_their_bonds_alone": 75, "in_the_pure_crystal": 19}, "4 THz": {"by_the_defects": 110, "by_their_mass_alone": 59, "by_their_bonds_alone": 110, "in_the_pure_crystal": 46}}}, "lowest_resonance": {"frequency_THz": 4.5}, "the_guest's_neighbours": [{"to": "3 Al", "distance_Å": 1.93, "stretching_constant_eV_per_Å2": 3.1}, {"to": "1 Al", "distance_Å": 3.65, "stretching_constant_eV_per_Å2": -0.5}], "As's_neighbours_in_the_pure_crystal": [{"to": "4 Al", "distance_Å": 2.46, "stretching_constant_eV_per_Å2": 5.9}], "principal_stiffnesses_against_moving_that_atom_alone_eV_per_Å2": {"O": [5.7, 10.5, 10.5], "As in the pure crystal": [11.3, 11.3, 11.3]}}, "PBEsol": {"mean_conductivity_at_300_K_without_free_carriers_W_per_m_K": {"pure": 70.6, "1e17 per cm³": 70.4, "1e18 per cm³": 68.6, "1e19 per cm³": 55.8, "1e20 per cm³": 26.5, "1e21 per cm³": 9.13}, "defects_per_cm3_that_lower_it_by": {"a tenth": 3.9e+18, "half": 4.9e+19}, "with_1e20_defects_per_cm3": {"fall_at_300_K_percent": 63, "added_thermal_resistivity_at_300_K_m_K_per_kW": 24, "conductivity_at_300_K_with_part_of_the_scattering_W_per_m_K": {"the change of mass alone": 48.2, "the change of the bonds alone": 26.5}, "other_conductivities_W_per_m_K": {"at 200 K": {"pure": 122, "with_defects": 35.7}, "at 400 K": {"pure": 48.3, "with_defects": 21.5}, "at 600 K": {"pure": 28.2, "with_defects": 15.7}, "with boundaries that limit free paths to 20 nm, at 300 K": {"pure": 8.2, "with_defects": 5.44}, "with boundaries that limit free paths to 100 nm, at 300 K": {"pure": 21.5, "with_defects": 10.1}, "with boundaries that limit free paths to 1000 nm, at 300 K": {"pure": 47.8, "with_defects": 17.3}}, "below_which_half_of_the_heat_is_carried_by_relaxation_times_at_300_K": {"frequency_THz": {"pure": 2.1}, "free_path_nm": {"pure": 310}}, "mean_scattering_rates_of_phonons_at_300_K_per_ns": {"0.5 THz": {"by_the_defects": 0.057, "by_their_mass_alone": 0.012, "by_their_bonds_alone": 0.046, "in_the_pure_crystal": 1.4}, "1 THz": {"by_the_defects": 1.1, "by_their_mass_alone": 0.2, "by_their_bonds_alone": 1.0, "in_the_pure_crystal": 3.4}, "1.5 THz": {"by_the_defects": 9.1, "by_their_mass_alone": 1.1, "by_their_bonds_alone": 9.9, "in_the_pure_crystal": 5.1}, "2 THz": {"by_the_defects": 55, "by_their_mass_alone": 4.3, "by_their_bonds_alone": 65, "in_the_pure_crystal": 14}, "3 THz": {"by_the_defects": 110, "by_their_mass_alone": 35, "by_their_bonds_alone": 100, "in_the_pure_crystal": 35}, "4 THz": {"by_the_defects": 110, "by_their_mass_alone": 84, "by_their_bonds_alone": 110, "in_the_pure_crystal": 43}}}, "lowest_resonance": {"frequency_THz": 4.1}, "the_guest's_neighbours": [{"to": "3 Al", "distance_Å": 1.93, "stretching_constant_eV_per_Å2": 3.6}, {"to": "1 Al", "distance_Å": 3.63, "stretching_constant_eV_per_Å2": -0.4}], "As's_neighbours_in_the_pure_crystal": [{"to": "4 Al", "distance_Å": 2.46, "stretching_constant_eV_per_Å2": 5.8}], "principal_stiffnesses_against_moving_that_atom_alone_eV_per_Å2": {"O": [4.9, 10.3, 10.3], "As in the pure crystal": [10.4, 10.4, 10.4]}}}, "agreement": "At 300 K, 1e20 of these defects per cm³ lower the mean conductivity by 67% in r²SCAN, 68% in HSE06 and 63% in PBEsol. So the methods agree closely on the added resistivity, whose largest value is 1.15 times the smallest. Beside that of the As that it replaces, the guest's mean stiffness is 20% lower in r²SCAN, 21% lower in HSE06 and 19% lower in PBEsol. In every method the change of the bonds alone scatters more than that of mass. The lowest resonance is at 4.5 THz in HSE06 and 4.1 THz in PBEsol, but r²SCAN has none in the range that was searched.", "structure": {"host": {"cell_in_Å": {"r²SCAN": {"a": 5.677}, "HSE06": {"a": 5.676}, "PBEsol": {"a": 5.682}}, "sites_in_r²SCAN": [["Al", "4a", 0.0, 0.0, 0.0], ["As", "4c", 0.25, 0.25, 0.25]], "starting_structure": "a measured one from the Crystallography Open Database"}, "the_guest's_place_in_r²SCAN_as_fractions_of_the_cell": [0.191, 0.191, 0.309], "nearby_atoms_in_r²SCAN_in_Å_from_the_guest_with_x_along_a_and_y_in_the_plane_of_a_and_b": [["O", 0.0, 0.0, 0.0], ["Al", -0.94, -0.94, -1.4], ["Al", 1.4, -0.94, 0.94], ["Al", -0.94, 1.4, 0.94], ["As", -2.49, -2.49, -0.29], ["As", 0.29, -2.49, 2.49], ["As", -2.49, 0.29, 2.49], ["Al", 2.09, 2.09, -2.09], ["As", -2.38, 0.33, -3.04], ["As", 3.04, 0.33, 2.38], ["As", 3.04, -2.38, -0.33], ["As", 0.33, -2.38, -3.04], ["As", -2.38, 3.04, -0.33], ["As", 0.33, 3.04, 2.38], ["Al", -1.11, -3.95, 1.11], ["Al", -1.11, -1.11, 3.95], ["Al", -3.95, -1.11, 1.11]]}, "notes": {"on all the methods": ["These values are for this defect alone, spread at random, with no clusters or precipitates. The higher concentrations may be far more than the crystal can dissolve.", "A charged defect comes with free carriers or with other defects that balance its charge, and their own scattering is left out, as is any heat that carriers conduct. For a shallow dopant, the free carriers can scatter more than the dopant does.", "The charge's pull on the ions is included only within the supercell. In 16 tests in r²SCAN, carrying it on to 11 Å by Coulomb's law typically raised the added resistivity by about 10% (from −4 to +21%), so it's probably a little low here, unless other charges screen that pull. The rates at the lowest frequencies typically rose by half, and at most nearly threefold, while some others fell. In 56 more tests it moved the lowest resonance by over 10% in about a tenth, and at most by a factor of two.", "In r²SCAN the guest has moved 0.6 Å off the site of the As that it replaces, so it isn't a plain substitution.", "Spin–orbit coupling is left out.", "In r²SCAN, the added resistivity at 1e20 per cm³ changes by 1.1% without the finest mesh of wavevectors, by relaxation times.", "The pure crystal's own force constants and scattering rates were calculated once beforehand, in 100 core-hours, which the runs below leave out.", "VASP prints its BRMIX warning once in a charged cell's first, rough run, since that starts from neutral atoms' density. That one is harmless."]}, "run_times": ["r²SCAN relaxation in VASP, 2 runs (64 to 216 atoms): 383 to 859 s each on 32 vCPUs (AMD EPYC).", "r²SCAN relaxation in VASP (64 atoms): 72 s on 16 vCPUs (AMD EPYC).", "r²SCAN force constants in VASP (64 atoms): 1,321 s on 16 vCPUs (AMD EPYC).", "the change in the force constants, and the supercell's stability, 4 runs: 1 to 2 s each on 4 vCPUs (AMD EPYC).", "r²SCAN force constants in VASP, 6 runs (216 atoms): 1,084 to 1,803 s each on 32 vCPUs (AMD EPYC).", "the T-matrix, and the Boltzmann equation in phono3py, 3 runs: 302 to 480 s each on 16 vCPUs (AMD EPYC, Intel Xeon).", "the scattering's phase shifts, for any resonances, 3 runs: 75 to 103 s each on 16 vCPUs (AMD EPYC, Intel Xeon).", "HSE06 relaxation in VASP (64 atoms): 286 s on 16 vCPUs (AMD EPYC).", "HSE06 force constants in VASP, 2 runs (64 atoms): 826 to 2,361 s each on 16 vCPUs (AMD EPYC, Intel Xeon).", "PBEsol relaxation in VASP (64 atoms): 44 s on 16 vCPUs (AMD EPYC).", "PBEsol force constants in VASP (64 atoms): 422 s on 16 vCPUs (Intel Xeon)."]}